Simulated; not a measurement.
{"defect": "interstitial O", "place": "3.3 Å into the amorphous La₂O₃ from interface 1, amorphous La₂O₃ under amorphous SiO₂", "stack": "amorphous La₂O₃ on amorphous SiO₂", "series": ["interstitial O in a stack of amorphous La₂O₃ on amorphous SiO₂, by its depth at interface 1, amorphous La₂O₃ under amorphous SiO₂"], "model": "The clean cell has 195 atoms and is 11.0 × 11.0 Å in the plane. It repeats 13 Å of amorphous La₂O₃ and 13 Å of amorphous SiO₂, with no vacuum. The periodic stack has 13 Å of amorphous La₂O₃ and 13 Å of amorphous SiO₂, with two abrupt interfaces and no hydrogen. Both glasses were melted and quenched together, with walls to keep their cations from mixing, on the learned potential NEP89, and then annealed on the learned potential PET-MAD, while a restraint kept the layers from polarising along the normal. This one was chosen from 8 that r²SCAN relaxed, by their energies, gaps, built-in fields and odd coordinations. r²SCAN aged it by keeping whichever of 280 local disturbances lowered it, and relaxed its atoms and its period at a fixed area. It is one model of many possible local structures.", "method": "Plane-wave PAW DFT in our DFT code, with waves that fade out about a cutoff of 510 eV and end at 561, the one k-point (¼, ¼, ¼) and 0.01 eV of Gaussian smearing. The meta-GGA r²SCAN and the screened hybrid HSE06 each relaxed all the atoms, at a fixed lattice. The learned potential PET-MAD, which knows no charge, relaxed 74 starts near this site and proposed 32 forms. Rough neutral single points, and then the relaxed states' orbitals, suggested which charges could be stable with the Fermi level between about -1.6 and 5.4 eV on HSE06's scale below. No charge past ±4 was tried, nor past ±2 in a cell that differs from the clean one only by an O atom or an added H. r²SCAN relaxed the likeliest forms, and some that were built by rule, with the charge +2, +1, 0, −1 or −2. In each charge that it held, it also relaxed any new form among the lowest two that another learned potential found from those forms and 32 or more distortions. That search had two rounds, whose starts and forms are counted together, repeats included. The second had more and other distortions, and handed up to twice as many forms to r²SCAN. HSE06 relaxed the lowest of them and further starts, with the charge +1, 0, −1 or −2. Each charge's lowest state was then solved again, in every functional, with a free spin and a search for lower electronic states. A charge counts only if it stays at the defect. Its periodic images are removed by this study's own solution of Komsa and Pasquarello's model, with a Gaussian charge and a fitted dipole between layers of calculated permittivity, lined up at the far atoms. As a check, HSE06 relaxed each state again in a cell of twice the area, without that search. A layer's band edges are calculated apart, in the same functional on a k-mesh, and lined up by the potential at its inner atoms. They are the bulk material's, and lack a thin layer's confinement, though a monolayer's are those of the lone sheet. A crystal's have r²SCAN's shift from spin–orbit coupling, which nothing else has, and a glass's lie in the tails of its bands. No energy has vibrations or temperature.", "known_errors": "Against 10 measured levels of dangling bonds at Si and SiC under SiO₂, HSE06 was 0.58 eV off on average (28% of the gap). That failed our check, as it did no better between like cases than predicting no change. On Si its +1/0 levels were on average 0.31 eV too low (28%), and its 0/−1 levels 0.13 eV too high (12%). On SiC those of a C adatom over a second-layer C, which may not be the measured centre, were 2.01 eV too high (62%). Against 46 measured levels of main-group defects in bulk crystals, placed in the middle of such stacks' channels, HSE06 gave a value for 43, and was 0.13 eV off on average (7% of the gap). That missed our marks, but beat predicting no change between like cases. Against 24 measured levels of transition metals placed likewise, HSE06 was 0.18 eV off on average (13% of the gap). That passed our check. Against 9 measured levels in insulators, which are less surely assigned, HSE06 gave a value for 7, and was 0.54 eV off on average (8% of the insulator's calculated gap), mostly too low. That missed our marks, but beat predicting no change between like cases. Against 36 measured valence offsets at insulators, HSE06 was 0.73 eV off on average (36% of their size), mostly too low. That missed our marks, but beat predicting no change between like cases. HSE06's isotropic hyperfine couplings were a median of 22% from 9 measured ones. That missed our marks, but beat predicting no change between like cases. A 4×4 k-mesh moved r²SCAN's formation energies of seven defects by up to 0.03 eV (about 1%) in a stack on Si that is 12 Å wide, and a Si vacancy's by 0.18 eV (about 5%) in one of 11 Å. The search for forms had one round unless the method says two, and it can miss a lower one, above all in a glass. After one round, a harder search put some charge over 0.1 eV lower in r²SCAN in 18 of 70 random defects, by 0.55 eV on average (19% of those formation energies) and up to 1.3. After two, a third round did so in 8 of 50 others, by 0.47 eV on average (23% of those formation energies) and up to 1.0. A state with fewer than two unpaired electrons had our DFT code's light search for lower electronic states, and its standard one lowered none of 180 such states. In 139 defects, VASP's r²SCAN levels on the same structures differed by 0.02 eV on average (0.8% of the first layer's HSE06 gap).", "notes": ["In charge −1 the atoms ended in different forms in HSE06 and r²SCAN, so part of their difference is one of structure.", "In HSE06's charge −1 and −2 the added atom has pushed one of the stack's own over 2 Å away. The place given is the added atom's, and the trap may lie several Å from it.", "In HSE06's charge −2 the atoms that have moved or rebonded reach nearly or right across the cell, so that form may need its own periodic images. ", "In the cell of twice the area, the stack rearranged far from the defect in charge 0, so that gives no check."], "conventions": "Edges, levels and orbitals count from each functional's own valence edge of amorphous La₂O₃, where that layer comes nearest to the defect. A formation energy has the Fermi level there, and exchanges atoms with O₂ molecules. Atoms keep their numbers in the clean stack. The near atoms' places count from the defect's centre, with z across the layers. Each is at its periodic image nearest that, so a bond may cross the cell's edge. An IAO charge is an atom's charge in our DFT code's intrinsic atomic orbitals. A distortion includes any shift of whole layers against each other, which so small a cell can exaggerate.", "band_edges_eV": {"HSE06": {"amorphous La₂O₃": {"valence": 0.0, "conduction": 4.72}, "amorphous SiO₂": {"valence": -2.11, "conduction": 5.36}}, "HISS": {"amorphous La₂O₃": {"valence": 0.0, "conduction": 5.35}, "amorphous SiO₂": {"valence": -2.39, "conduction": 6.15}}, "TASK": {"amorphous La₂O₃": {"valence": 0.0, "conduction": 4.85}, "amorphous SiO₂": {"valence": -2.17, "conduction": 6.33}}, "r²SCAN": {"amorphous La₂O₃": {"valence": 0.0, "conduction": 3.73}, "amorphous SiO₂": {"valence": -1.9, "conduction": 4.47}}}, "lowest held charges as the Fermi level rises through the gap of amorphous La₂O₃": {"HSE06": ["0", "−2"], "HISS": ["0", "−2"], "TASK": ["0", "−2"], "r²SCAN": ["0", "−2"]}, "charge_transition_levels": [{"charges": "0/−1", "eV": {"HSE06": 2.32, "HISS": 2.75, "TASK": 1.3, "r²SCAN": 1.35}, "against amorphous La₂O₃": {"in the gap": ["HSE06", "HISS", "TASK", "r²SCAN"]}, "in_HSE06": {"both_charges_can_be_the_lowest": false, "note": "The two charges differ in their bonds, so the distortion and any relaxation energy include that rebonding, which may have a barrier.", "from the edges of amorphous La₂O₃, eV": {"over_valence": 2.32, "under_conduction": 2.4}, "from the edges of amorphous SiO₂, eV": {"over_valence": 4.43, "under_conduction": 3.04}}}, {"charges": "0/−2", "eV": {"HSE06": 1.76, "HISS": 2.24, "TASK": 0.86, "r²SCAN": 0.94}, "against amorphous La₂O₃": {"in the gap": ["HSE06", "HISS", "TASK", "r²SCAN"]}, "in_HSE06": {"both_charges_can_be_the_lowest": true, "note": "The two charges differ in their bonds, so the distortion and any relaxation energy include that rebonding, which may have a barrier.", "from the edges of amorphous La₂O₃, eV": {"over_valence": 1.76, "under_conduction": 2.96}, "from the edges of amorphous SiO₂, eV": {"over_valence": 3.87, "under_conduction": 3.6}}}, {"charges": "−1/−2", "eV": {"HSE06": 1.2, "HISS": 1.73, "TASK": 0.41, "r²SCAN": 0.53}, "against amorphous La₂O₃": {"in the gap": ["HSE06", "HISS", "TASK", "r²SCAN"]}, "in_HSE06": {"both_charges_can_be_the_lowest": false, "note": "The two charges differ in their bonds, so the distortion and any relaxation energy include that rebonding, which may have a barrier.", "from the edges of amorphous La₂O₃, eV": {"over_valence": 1.2, "under_conduction": 3.53}, "from the edges of amorphous SiO₂, eV": {"over_valence": 3.31, "under_conduction": 4.16}, "at the fixed atoms of charge −1": {"vertical_level_eV": 2.94, "relaxation_energy_eV": 1.74}, "at the fixed atoms of charge −2": {"vertical_level_eV": -0.08, "relaxation_energy_eV": 1.28}}}], "U = E(q+1) + E(q−1) − 2E(q), in eV, by q": {"−1": {"HSE06": -1.12, "HISS": -1.02, "TASK": -0.89, "r²SCAN": -0.82}}, "charge_states": [{"charge": "0", "formation_energy_eV": {"HSE06": -0.4, "HISS": -0.52, "r²SCAN": -0.55}, "in_HSE06": {"net_spin_moment_mu_B": 0, "atoms": [{"atom": "O196", "bonds_angstrom": {"O62": 1.454, "La12": 2.578, "La3": 2.607, "La34": 2.622}, "bond_angles_degrees": [79.4, 90.3, 97.9, 110.4, 141.3, 145.9], "iao_charge": -0.45}], "new_bonds_angstrom": {"La3–O196": 2.61, "La12–O196": 2.58, "La17–O89": 2.61, "La19–O168": 2.65, "La20–O73": 2.71, "La34–O196": 2.62, "O62–O196": 1.45}, "largest_move_of_a_host_atom_angstrom": {"within 5 Å": 0.94, "beyond": 0.29}, "localised_orbitals": [{"eV": -0.04, "spin": "both", "filling": 1.0, "share_on_the_near_atoms": 0.55, "largest_shares": {"O196": 0.2, "O62": 0.2, "O178": 0.08, "O195": 0.05}}], "included_correction_for_periodic_images_eV": 0.0, "near_atoms_angstrom": {"O196": [0.0, 0.0, 0.0], "O62": [-0.75, -0.89, 0.87], "La12": [-2.41, 0.79, -0.49], "La3": [0.69, 0.55, -2.45], "La34": [2.21, 0.78, 1.18], "O89": [2.2, 1.82, -0.91], "O168": [-1.17, 2.28, -1.84], "La24": [0.57, -3.22, 0.82], "O45": [2.48, -1.86, 1.49], "La15": [-1.54, -0.32, 3.14], "O63": [0.76, 0.56, 3.41], "O134": [-2.91, -1.13, -1.77], "O167": [-3.18, 0.74, 1.8], "O47": [1.09, -1.59, -3.41], "O190": [1.95, 3.03, 1.64], "O131": [-0.77, -3.96, -1.01], "O142": [2.19, -3.59, -0.83]}}, "higher_forms_without_the_electronic_search": {"r²SCAN": [{"eV_higher": 0.51, "net_spin_moment_mu_B": 0, "new_bonds_angstrom": {"La12–O196": 2.64, "La19–O196": 2.43, "La25–O196": 2.34, "O74–O196": 1.49}, "broken_bonds_angstrom": {"La19–O168": 3.43}}]}}, {"charge": "−1", "formation_energy_eV": {"HSE06": 1.92, "HISS": 2.23, "r²SCAN": 0.8}, "in_HSE06": {"net_spin_moment_mu_B": 1, "atoms": [{"atom": "O196", "bonds_angstrom": {"La15": 2.306, "La12": 2.491, "La24": 2.601}, "bond_angles_degrees": [100.8, 105.2, 136.6], "iao_charge": -0.79}, {"atom": "O62", "bonds_angstrom": {"La7": 2.577, "La1": 2.602, "La12": 2.78, "La28": 2.859}, "bond_angles_degrees": [89.2, 92.1, 92.9, 99.1, 150.4, 152.8], "iao_charge": -0.5, "iao_charge_in_the_clean_stack": -0.8}, {"atom": "La15", "bonds_angstrom": {"O196": 2.306, "O167": 2.388, "O84": 2.457, "O63": 2.508, "O140": 2.512, "O187": 2.523}, "iao_charge": 1.22, "iao_charge_in_the_clean_stack": 1.22}, {"atom": "La16", "bonds_angstrom": {"O76": 2.294, "O195": 2.332, "O55": 2.434, "O137": 2.464, "O47": 2.47}, "iao_charge": 1.1, "iao_charge_in_the_clean_stack": 1.1}, {"atom": "O87", "bonds_angstrom": {"La35": 2.264, "La10": 2.303, "La32": 2.312}, "bond_angles_degrees": [107.9, 119.4, 129.0], "iao_charge": -0.68, "iao_charge_in_the_clean_stack": -0.69}, {"atom": "La24", "bonds_angstrom": {"O131": 2.37, "O45": 2.405, "O48": 2.451, "O142": 2.464, "O196": 2.601, "O187": 2.632, "O181": 3.099}, "iao_charge": 1.18, "iao_charge_in_the_clean_stack": 1.19}], "new_bonds_angstrom": {"La1–O62": 2.6, "La7–O62": 2.58, "La12–O196": 2.49, "La15–O196": 2.31, "La24–O196": 2.6, "La28–O62": 2.86}, "broken_bonds_angstrom": {"La15–O62": 3.48, "La16–O87": 3.4, "La24–O62": 4.19}, "largest_move_of_a_host_atom_angstrom": {"within 5 Å": 3.12, "beyond": 0.3}, "hirshfeld_spins": {"O62": 0.77, "O70": 0.15}, "hyperfine_couplings_MHz": [{"atom": "O62", "isotope": "O-17", "isotropic": -46.3, "principal_values": [-291.3, 75.6, 76.8]}, {"atom": "O70", "isotope": "O-17", "isotropic": -37.1, "principal_values": [-91.6, -10.0, -9.8]}, {"atom": "La36", "isotope": "La-139", "isotropic": 50.6, "principal_values": [45.0, 45.1, 61.8]}, {"atom": "O196", "isotope": "O-17", "isotropic": -5.0, "principal_values": [-16.9, 0.9, 1.0]}], "localised_orbitals": [{"eV": 2.58, "spin": "down", "filling": 0.0, "share_on_the_near_atoms": 0.8, "largest_shares": {"O62": 0.7, "O70": 0.14}}], "included_correction_for_periodic_images_eV": -0.01, "near_atoms_angstrom": {"O196": [-0.69, -0.56, 0.84], "O89": [2.02, 0.77, -0.93], "La12": [-2.47, 0.59, -0.47], "La3": [0.52, 0.31, -2.56], "La34": [2.22, 0.8, 1.28], "O168": [-1.15, 1.97, -1.92], "La24": [0.44, -2.9, 0.85], "La15": [-1.48, -0.26, 2.99], "O45": [2.44, -1.75, 1.52], "O63": [0.82, 0.66, 3.42], "O134": [-2.64, -1.02, -2.23], "O167": [-3.19, 0.92, 1.82], "O131": [-0.85, -3.73, -0.96], "O190": [1.94, 3.2, 1.3], "O62": [-3.58, -1.71, 0.64], "O47": [1.01, -1.75, -3.6], "O187": [-1.01, -2.74, 3.04], "O142": [2.15, -3.61, -0.78], "La28": [-2.96, -3.29, -1.67], "O195": [-0.46, 0.69, -4.74], "O140": [-2.22, 1.71, 4.36], "O84": [-3.5, -1.4, 3.8], "O55": [-1.76, -3.35, -3.89], "O48": [0.42, -5.33, 1.15], "O181": [1.25, -3.97, 3.65], "La16": [-0.81, -1.56, -5.25], "La1": [-5.23, -0.23, 1.98], "La7": [-3.67, -3.59, 2.4], "La35": [3.25, -1.95, -4.63], "O87": [2.31, -0.69, -6.26], "La10": [2.41, 1.61, -6.1], "O76": [0.17, -2.79, -6.92], "O137": [-2.33, -0.85, -7.06], "La32": [2.09, -2.01, -8.14]}}, "change of HSE06's formation energy in a cell of twice the area, eV": 0.02, "higher_forms_without_the_electronic_search": {"HSE06": [{"eV_higher": 0.11, "net_spin_moment_mu_B": 1, "new_bonds_angstrom": {"La1–O62": 2.95, "La7–O62": 2.46, "La11–O74": 3.01, "La12–O196": 2.51, "La13–O184": 3.14, "La15–O196": 2.38, "La20–O73": 2.78, "La24–O196": 2.8, "La28–O62": 2.6, "La31–O89": 2.82, "La34–O196": 2.54}, "broken_bonds_angstrom": {"La11–O58": 3.24, "La15–O62": 3.33, "La16–O87": 3.5, "La24–O62": 3.85}}], "r²SCAN": [{"eV_higher": 0.03, "net_spin_moment_mu_B": 1, "new_bonds_angstrom": {"La1–O62": 2.6, "La7–O62": 2.62, "La12–O196": 2.53, "La15–O196": 2.32, "La24–O196": 2.65, "La28–O62": 2.77, "La34–O196": 3.12}, "broken_bonds_angstrom": {"La15–O62": 3.59, "La24–O62": 4.26, "La34–O62": 5.79}}, {"eV_higher": 0.19, "net_spin_moment_mu_B": 1, "new_bonds_angstrom": {"La1–O62": 2.56, "La7–O62": 2.69, "La12–O196": 2.6, "La15–O196": 2.4, "La24–O196": 2.79, "La34–O196": 2.6}, "broken_bonds_angstrom": {"La24–O62": 4.0, "La34–O62": 5.59}}, {"eV_higher": 0.32, "net_spin_moment_mu_B": 1, "new_bonds_angstrom": {"La11–O74": 2.96, "La12–O196": 2.63, "La19–O196": 2.42, "La25–O196": 2.31}}]}}, {"charge": "−2", "formation_energy_eV": {"HSE06": 3.12, "HISS": 3.95, "r²SCAN": 1.33}, "in_HSE06": {"net_spin_moment_mu_B": 0, "atoms": [{"atom": "O196", "bonds_angstrom": {"La15": 2.337, "La12": 2.512, "La24": 2.704, "La34": 2.712}, "bond_angles_degrees": [94.4, 95.2, 102.3, 105.7, 121.0, 133.9], "iao_charge": -0.79}, {"atom": "La11", "bonds_angstrom": {"O132": 2.278, "O73": 2.345, "O88": 2.354, "O184": 2.368, "O168": 2.458, "O74": 3.052}, "iao_charge": 0.99, "iao_charge_in_the_clean_stack": 1.02}, {"atom": "O58", "bonds_angstrom": {"La29": 2.313, "La18": 2.411, "La22": 2.506, "La33": 2.764}, "bond_angles_degrees": [94.8, 95.3, 99.0, 99.0, 129.2, 129.9], "iao_charge": -0.72, "iao_charge_in_the_clean_stack": -0.74}, {"atom": "La15", "bonds_angstrom": {"O196": 2.337, "O167": 2.393, "O84": 2.462, "O63": 2.488, "O140": 2.495, "O187": 2.514}, "iao_charge": 1.22, "iao_charge_in_the_clean_stack": 1.22}, {"atom": "O62", "bonds_angstrom": {"La12": 2.363, "La7": 2.514, "La28": 2.593, "La1": 2.83}, "bond_angles_degrees": [84.5, 90.0, 98.9, 99.0, 142.8, 156.8], "iao_charge": -0.78, "iao_charge_in_the_clean_stack": -0.8}, {"atom": "La16", "bonds_angstrom": {"O76": 2.309, "O195": 2.335, "O55": 2.39, "O47": 2.462, "O137": 2.481}, "iao_charge": 1.09, "iao_charge_in_the_clean_stack": 1.1}, {"atom": "O87", "bonds_angstrom": {"La35": 2.264, "La10": 2.3, "La32": 2.302}, "bond_angles_degrees": [107.8, 120.3, 130.4], "iao_charge": -0.68, "iao_charge_in_the_clean_stack": -0.69}, {"atom": "La24", "bonds_angstrom": {"O45": 2.358, "O131": 2.364, "O48": 2.432, "O142": 2.457, "O187": 2.607, "O196": 2.704, "O181": 3.121}, "iao_charge": 1.17, "iao_charge_in_the_clean_stack": 1.19}], "new_bonds_angstrom": {"La1–O62": 2.83, "La7–O62": 2.51, "La11–O74": 3.05, "La12–O196": 2.51, "La13–O184": 3.12, "La15–O196": 2.34, "La24–O196": 2.7, "La28–O62": 2.59, "La34–O196": 2.71}, "broken_bonds_angstrom": {"La11–O58": 3.22, "La15–O62": 3.42, "La16–O87": 3.53, "La24–O62": 3.96}, "largest_move_of_a_host_atom_angstrom": {"within 5 Å": 2.85, "beyond": 0.37}, "included_correction_for_periodic_images_eV": -0.04, "near_atoms_angstrom": {"O196": [-0.44, -0.35, 0.91], "O89": [2.02, 0.63, -0.98], "La34": [2.03, 0.72, 1.25], "La12": [-2.46, 0.34, -0.41], "La3": [0.48, 0.25, -2.57], "O168": [-1.05, 2.02, -1.98], "La24": [0.45, -2.91, 0.86], "O45": [2.39, -1.76, 1.54], "La15": [-1.48, -0.22, 2.99], "O134": [-2.49, -1.0, -2.37], "O63": [0.79, 0.67, 3.48], "O62": [-3.3, -1.68, 0.5], "O167": [-3.21, 0.94, 1.82], "O190": [1.88, 3.18, 1.27], "O131": [-0.83, -3.71, -0.95], "O187": [-0.98, -2.68, 3.03], "O47": [1.01, -1.8, -3.64], "O142": [2.13, -3.63, -0.77], "O74": [-2.96, 3.37, 0.23], "La28": [-2.96, -3.21, -1.57], "O195": [-0.45, 0.65, -4.79], "O88": [-4.44, 1.09, -1.9], "La11": [-3.21, 2.9, -2.77], "O140": [-2.22, 1.73, 4.36], "O84": [-3.5, -1.38, 3.78], "O55": [-1.75, -3.38, -3.89], "O48": [0.42, -5.32, 1.16], "La7": [-3.68, -3.45, 2.24], "La16": [-0.87, -1.61, -5.23], "O181": [1.23, -3.99, 3.68], "La1": [-5.26, -0.23, 1.93], "La18": [-4.37, -0.46, -3.62], "O132": [-1.77, 3.46, -4.45], "La35": [3.24, -2.0, -4.63], "O184": [-2.99, 5.16, -2.11], "La10": [2.37, 1.58, -6.08], "O58": [-3.91, 1.14, -5.37], "O87": [2.38, -0.71, -6.28], "La22": [-1.72, 1.97, -6.25], "O73": [-5.27, 3.35, -3.79], "O76": [0.16, -2.8, -6.91], "O137": [-2.36, -0.91, -7.08], "La29": [-4.58, -0.12, -7.19], "La32": [2.08, -2.05, -8.13], "La33": [-5.33, 3.4, -6.09]}}, "higher_forms_without_the_electronic_search": {"r²SCAN": [{"eV_higher": 0.58, "net_spin_moment_mu_B": 0, "new_bonds_angstrom": {"La5–O196": 2.47, "La11–O74": 2.75, "La19–O196": 2.3, "La25–O196": 2.2, "La31–O89": 2.86}, "broken_bonds_angstrom": {"La11–O58": 3.16, "La20–O73": 3.39, "La25–O186": 3.73}}, {"eV_higher": 0.63, "net_spin_moment_mu_B": 0, "new_bonds_angstrom": {"La11–O74": 2.62, "La12–O196": 2.71, "La13–O184": 2.96, "La19–O196": 2.32, "La25–O196": 2.18, "La31–O89": 3.1}, "broken_bonds_angstrom": {"La20–O73": 3.42}}]}}], "to_add_to_HSE06's_formation_energies_eV": {"with O from amorphous La₂O₃ that is in equilibrium with the element La": 5.65}, "charges_tried_and_not_held": {"HSE06": {"+1": "the charge or a change of bonds went elsewhere in the stack"}, "r²SCAN": {"+2": "a hole lay in the stack's own filled states, wholly or in part", "+1": "the charge or a change of bonds went elsewhere in the stack"}}, "agreement_of_the_functionals": {"formation_energies_of_one_sign": "3 of 3"}, "run_times": ["r²SCAN relaxation in our DFT code, 15 runs (195 to 196 atoms): 94 to 881 s each on 16 vCPUs (AMD EPYC, AMD EPYC 9755, Intel Xeon, Intel Xeon 6975P-C).", "search of the defect's forms with the learned potential PET-MAD, 2 runs (196 atoms): 241 to 434 s each on 16 vCPUs (AMD EPYC, Intel Xeon).", "r²SCAN single point with a search for lower states in our DFT code (195 atoms): 114 s on 16 vCPUs (AMD EPYC).", "r²SCAN rough single points on the proposed forms in our DFT code, 8 runs (196 atoms): 97 to 207 s each on 16 vCPUs (AMD EPYC, AMD EPYC 9755, Intel Xeon).", "relaxations with a learned potential, and not DFT, 6 runs (196 atoms): 6 to 23 s each on one shared H100.", "r²SCAN relaxation in our DFT code, 10 runs (195 to 196 atoms): 15 to 21 s each on one H100.", "r²SCAN single point with a search for lower states in our DFT code, 4 runs (196 atoms): 12 to 13 s each on one H100.", "HSE06 relaxation in our DFT code (195 atoms): 438 s on 16 vCPUs (AMD EPYC).", "HSE06 single point with a search for lower states in our DFT code (195 atoms): 28 s on one H200.", "HSE06 relaxation in our DFT code, 10 runs (196 to 391 atoms): 21 to 126 s each on one H100.", "HSE06 single point with a search for lower states in our DFT code, 5 runs (196 atoms): 30 to 271 s each on one H100.", "HISS single point with a search for lower states in our DFT code, 3 runs (196 atoms): 43 to 53 s each on one H100.", "HISS single point with a search for lower states in our DFT code (195 atoms): 43 s on one H200.", "TASK single point with a search for lower states in our DFT code, 3 runs (196 atoms): 12 s each on one H100.", "TASK single point with a search for lower states in our DFT code (195 atoms): 116 s on 16 vCPUs (AMD EPYC)."]}